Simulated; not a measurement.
{"formula": "Y3IrO7", "space_group": "Cmcm", "property": "magnetic ground state among collinear orders", "method": {"name": "r²SCAN", "program": "dft", "known_error": "On insulators without a U in our tests, it told rightly whether a magnet has a net moment or is an antiferromagnet in 124 of 135, missed measured ordered moments by 0.4 μB on average, and gave an order to 9 of 22 that really have none. Its competing phases and elements may have used one too. Put on one zero, their energies agreed within 0.13 meV per atom in nine of ten, but about one magnetic run in fifty ended in another state."}, "notes": ["The moments are spins alone, and a site's is that within a sphere whose radius is about 0.4 of its atom's shortest bond. That holds only a third to three quarters of a 4d or 5d ion's spin.", "A label such as O4 counts that element's sites, in the structure's order.", "The values with spin–orbit coupling rest on a further run, with no atom moved and the spins started along c. All the others leave it out.", "The magnetic orders were compared without spin–orbit coupling, which is strong on Ir, and can change which is lowest."], "caution": "Some of these results are doubtful; see the notes after them.", "structure": {"cell": {"a": 7.414, "b": 10.44, "c": 7.356}, "sites": [["Y", "4a", 0, 0, 0], ["Y", "8g", 0.2339, 0.2663, 0.25], ["Ir", "4b", 0, 0.5, 0], ["O", "4c", 0, 0.1365, 0.25], ["O", "4c", 0, 0.4286, 0.25], ["O", "4c", 0, 0.8685, 0.25], ["O", "16h", 0.1974, 0.3771, 0.5275]], "relaxed_in": "r²SCAN", "starting_structure": "a calculated one from the Alexandria database"}, "values": {"magnetic_order": "antiferromagnetic", "kind_of_order_is_decided_in_this_method": true, "net_moment_μB_per_formula_unit": 0.0, "site_moments_μB": {"Ir": [0.86, -0.86], "O4": [0.14, -0.14, 0.08, -0.08]}, "with_spin_orbit": {"sizes_of_spin_moments_μB": {"Ir": 0.78}}, "without_it_on_the_same_k_points": {"sizes_of_spin_moments_μB": {"Ir": 0.86}}, "list_of_orders": [{"order": "the ground state's order (spins opposed in all of the Ir–Ir pairs at 3.68 Å and half at 6.40 Å)", "energy_meV_per_magnetic_atom": -26}, {"order": "spins opposed in all of the Ir–Ir pairs at 3.68 Å and none at 6.40 Å", "energy_meV_per_magnetic_atom": -22}, {"order": "spins opposed in all of the Ir–Ir pairs at 3.68 Å and all at 6.40 Å", "energy_meV_per_magnetic_atom": -22}, {"order": "spins opposed in half of the Ir–Ir pairs at 3.68 Å and half at 6.40 Å", "energy_meV_per_magnetic_atom": -17.7}, {"order": "parallel spins", "energy_meV_per_magnetic_atom": 0}]}, "ground_state": {"method": "r²SCAN", "program": "dft", "energy_above_hull_meV_per_atom": 0}, "notes_on_the_results": {"notes": ["By their coarse meshes of k-points, the list's energies can be several meV off.", "The crystal's relaxation began in space group C222_1 with 22 atoms in the primitive cell, and ended within 0.03 Å of the higher symmetry of space group Cmcm.", "Learned potentials relaxed some other structures of this formula and put them higher, and DFT didn't calculate them, so one may still be lower.", "Spins are opposed in all of the Ir–Ir pairs at 3.68 Å. The spins form alternating (112) layers, 3.1 Å apart.", "This is the lowest state found from ten collinear starts. The list's distances and energies, per Ir, are from rougher runs with fewer k-points, on the structure relaxed from parallel spins. With the two compared states relaxed and with the full k-points, this state lies 29 meV per Ir below parallel spins. The list leaves out further states, from −12.9 up. In the list, the state at 0 is a metal.", "In its magnetic order, a distortion strains the crystal by up to 0.6% and shifts atoms by up to 0.04 Å, which is averaged out in the structure that is given. Before that averaging, Ir has 6 O (2 at 1.93 and 4 at 1.98 Å).", "Without a U, the gap in r²SCAN of a compound with moments on an open d shell can be several times too narrow.", "By the formula's charges, its Ir has four 5d electrons, and in an octahedron spin–orbit coupling usually leaves such an ion with no moment (J = 0). So the real crystal may well have no moments on Ir, and no order of them. In our tests K₂OsBr₆ and Ba₂YIrO₆ kept their moments even with the coupling, though both are really non-magnetic (Warzanowski et al., doi:10.1103/PhysRevB.108.125120, 2023; and Hammerath et al., arXiv:1707.06027, 2017)."]}}